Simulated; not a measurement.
{"material": "amorphous SiO₂/largely crystalline HfO₂ with an oxide layer of 50% Be and 50% Tm", "family": "dipole layers between amorphous silica and largely crystalline hafnia", "design": {"dopant": "Be", "codopant": "Tm", "share": 50}, "added_cations_1e14_per_cm2": {"Be": 3.63, "Tm": 3.63}, "method": "Learned potentials made this structure. NEP89 quenched the two films, and PET-MAD relaxed them, and then, with every mass set to 25 u, melted the middle of the stack at 5000 K, held it at 3200 K for 4.5 ps, cooled it to 1400 K in 9 ps and then to 100 K, and relaxed it. r²SCAN in our DFT code at 500 eV (PAW, Γ point, dipole correction) then relaxed it for up to 12 steps, towards 0.12 eV/Å. Atoms tagged 0 stayed where the potentials put them, and those tagged 2 moved as one body. The undoped stacks' and crystalline oxides' values were calculated beforehand in our DFT code, with the same PAW files. A threshold shift is the vacuum step of a blank, which is the same stack with a layer of HfO₂, less this stack's. The learned potential is poor for open 4f shells, so it melted Lu in place of Tm, and only the DFT relaxation tells the two apart. There Tm is trivalent, with its 4f electrons held in the core, so their levels are left out of the gap.", "check_against_measurements": "This method missed its check: for six elements, differences between mean shifts were 0.32 V off, where 0.25 was allowed and predicting no change gives 0.44. That supports a large change's direction, and not its size. The other quantities are unchecked. No measured shift was compared for Be. No measured shift was compared for Tm.", "limits": "There is no silicon channel, gate metal or fixed charge, and the layer was put at the interface by hand. The potentials have no explicit long-range electrostatics. PET-MAD's energies favour large dipoles more than r²SCAN's do, so it probably exaggerates differences between layers. The slab's free faces can set its gap. The melt's height is fixed by an assumed volume for each oxide, which the added thickness mostly repeats.", "note": "This is one small glass. Its step scatters from glass to glass by 0.6 to 1.2 V, depending on the layer, so only the mean of many is a prediction. A state's shares are as our DFT code divides it among the atoms, and another division would give other shares.", "caution": "Some of these results are doubtful; see the notes after them.", "zero_of_the_shifts": "The blank only adds HfO₂ to HfO₂, which should shift nothing, yet its vacuum step lies 0.26 ± 0.05 V from that of the stack with no layer, for an unknown cause. So the zero of these shifts is unsure by about that much, and those from the blank were mostly more negative than the measured ones. This layer's mean shift is negative from the blank and positive from the stack with no layer, so the calculation doesn't show which way it moves a threshold.", "threshold_shift_of_all_cells_V": {"mean": -0.06, "standard_error": 0.083, "cells": 127, "mean_from_the_stack_with_no_layer": 0.203}, "r2SCAN": {"vacuum_step_hafnia_less_silica_eV": -1.404, "slab_gap_eV": 4.3, "highest_filled_state_shares": {"O": 0.95, "Si": 0.0, "Hf": 0.05, "Be": 0.0, "Tm": 0.0}, "lowest_empty_state_shares": {"O": 0.46, "Si": 0.01, "Hf": 0.5, "Be": 0.01, "Tm": 0.02}, "threshold_shift_V": 0.234, "largest_force_left_eV_per_angstrom": 0.079, "dopants": {"Be": {"effective_coordination_number": 2.71, "oxygen_bond_angstrom": 1.539, "share_of_its_oxygens_on_Si": 0.6, "share_of_its_oxygens_on_Hf": 0.4}, "Tm": {"effective_coordination_number": 5.18, "oxygen_bond_angstrom": 2.197, "share_of_its_oxygens_on_Si": 0.5, "share_of_its_oxygens_on_Hf": 0.77}}, "Si_O_Si_bridges": 39, "oxygens_on_one_Si": 18, "O_O_bonds": 0}, "structure_from_the_learned_potentials": {"cell_angstrom": [10.5, 10.5, 28.0], "elements": "O O O O O Si Si O O O O O O O Si O O Si O O O Si Si Si Si O O Si O O O Si O Si O O O O O O O Si O O O Si O Si O O Si Si O O Si O Si O O Si Si O O O Si O Si O O Si O Si Hf Hf Hf Hf Hf O O O O Hf O O Hf O Hf Hf Hf O O O O Hf O Hf O O O O O O O O O O O O O O O Hf Hf O Hf O Hf O O O Hf O Hf O O O O Hf O Hf O Hf Hf Hf O O O O O O O O O Hf O O O Be Tm O Be O Tm Be O O Tm Be Tm O O O", "tags": "111011110011111000011110100010110000011011011000010000010010110001100001212121212122212122111222111222212211211212212212111122111111212212212211111111111111111111", "positions_angstrom": [[6.389, 8.571, 16.226], [2.555, 7.506, 10.312], [2.254, 4.88, 9.972], [6.349, 4.383, 5.657], [6.794, 9.008, 9.184], [4.842, 8.751, 15.722], [1.581, 5.723, 13.889], [8.968, 6.937, 12.257], [3.03, 7.819, 6.009], [0.044, 4.913, 8.387], [9.986, 0.273, 9.918], [8.117, 1.576, 11.416], [6.476, 2.857, 9.806], [8.018, 9.491, 11.388], [3.896, 0.612, 10.857], [4.617, 9.996, 6.177], [5.6, 1.878, 5.663], [1.66, 4.864, 8.444], [2.139, 3.711, 7.411], [4.047, 7.754, 16.79], [5.92, 7.924, 11.627], [7.827, 3.003, 10.675], [2.484, 8.816, 9.338], [7.954, 4.515, 5.921], [9.123, 6.067, 13.606], [3.749, 8.804, 8.358], [10.024, 2.492, 7.343], [2.183, 3.877, 5.79], [7.657, 4.226, 11.642], [4.959, 3.397, 7.736], [5.907, 6.661, 14.241], [10.343, 0.447, 14.102], [3.728, 3.622, 5.36], [8.817, 10.15, 6.057], [9.662, 0.844, 5.325], [1.021, 2.878, 5.195], [1.15, 9.013, 8.356], [2.238, 6.038, 12.448], [6.327, 6.551, 9.266], [2.187, 6.271, 7.848], [2.439, 4.577, 14.658], [2.881, 6.039, 10.954], [5.723, 0.973, 8.136], [9.698, 8.276, 9.788], [2.74, 10.104, 10.284], [6.803, 7.678, 8.208], [1.872, 5.429, 5.382], [10.202, 9.527, 8.84], [5.679, 7.827, 7.039], [5.397, 10.4, 10.935], [5.149, 3.364, 6.108], [10.038, 2.383, 5.715], [9.385, 9.998, 7.558], [8.171, 4.303, 7.536], [5.798, 0.552, 6.554], [4.037, 1.899, 9.862], [9.48, 3.697, 8.284], [8.848, 3.365, 5.175], [4.499, 5.815, 11.193], [4.233, 8.568, 6.844], [6.492, 9.251, 10.756], [9.13, 3.167, 9.732], [7.244, 10.468, 6.174], [8.555, 5.945, 5.404], [9.135, 7.288, 6.124], [3.494, 0.992, 12.338], [5.279, 2.318, 8.905], [8.223, 7.359, 7.483], [0.26, 7.228, 6.301], [1.817, 6.752, 6.337], [8.934, 8.699, 5.322], [9.081, 0.308, 11.264], [1.009, 1.379, 22.389], [5.014, 4.879, 18.614], [3.604, 3.13, 21.304], [10.458, 8.354, 18.762], [8.852, 6.629, 21.281], [8.549, 4.933, 17.083], [2.488, 4.878, 21.008], [6.292, 6.498, 17.997], [7.732, 4.88, 20.996], [7.63, 3.099, 17.459], [4.975, 3.134, 22.778], [7.417, 10.124, 22.814], [6.269, 1.378, 22.4], [9.075, 10.15, 19.078], [3.605, 6.631, 21.301], [4.214, 3.748, 15.332], [8.85, 10.129, 21.28], [2.161, 3.127, 22.825], [1.029, 0.931, 16.923], [1.151, 6.586, 18.726], [6.102, 4.36, 16.379], [6.269, 4.879, 22.398], [10.219, 3.129, 22.756], [1.014, 4.877, 22.391], [3.676, 3.461, 19.286], [3.434, 1.552, 17.904], [3.887, 9.867, 19.077], [5.014, 1.386, 20.819], [5.014, 8.38, 20.817], [7.418, 6.63, 22.812], [2.16, 6.63, 22.818], [1.549, 6.987, 14.964], [7.734, 8.379, 20.993], [10.261, 1.383, 20.799], [5.136, 3.556, 13.705], [9.052, 3.21, 19.097], [10.262, 8.383, 20.801], [4.05, 10.137, 16.116], [0.101, 1.975, 14.413], [6.271, 8.377, 22.396], [7.193, 6.142, 15.978], [7.417, 3.13, 22.814], [1.013, 8.38, 22.388], [1.394, 8.473, 17.03], [3.602, 10.132, 21.3], [4.973, 10.132, 22.772], [3.085, 2.147, 15.329], [2.159, 10.13, 22.822], [2.481, 10.242, 17.597], [9.171, 6.669, 19.186], [5.279, 1.175, 18.664], [7.91, 5.128, 14.176], [10.22, 6.63, 22.755], [4.973, 6.631, 22.777], [1.107, 3.021, 18.414], [5.245, 8.158, 18.638], [1.177, 9.955, 14.406], [2.236, 6.416, 17.05], [3.639, 4.912, 17.058], [10.159, 5.006, 18.56], [8.85, 3.13, 21.281], [10.355, 1.312, 18.637], [2.486, 1.382, 21.006], [10.262, 4.878, 20.803], [1.116, 10.103, 19.086], [2.488, 8.383, 21.008], [5.012, 4.884, 20.818], [6.347, 9.892, 18.655], [10.217, 10.135, 22.754], [7.733, 1.379, 21.003], [6.418, 1.433, 17.006], [10.486, 8.47, 15.475], [6.223, 3.156, 18.88], [9.071, 7.102, 14.92], [9.321, 8.47, 17.098], [2.614, 2.719, 18.536], [1.108, 2.933, 15.944], [9.275, 10.098, 15.023], [5.499, 7.83, 13.302], [0.043, 5.264, 13.649], [6.164, 4.999, 12.781], [9.086, 7.904, 11.095], [0.772, 5.017, 16.798], [8.997, 1.617, 17.132], [7.875, 10.172, 17.091], [5.544, 6.732, 10.511], [3.158, 0.321, 14.201], [3.92, 6.619, 19.168], [4.632, 8.864, 14.086], [10.04, 0.156, 12.535]]}, "structure_after_r2SCAN": {"cell_angstrom": [10.5, 10.5, 28.0], "elements": "O O O O O Si Si O O O O O O O Si O O Si O O O Si Si Si Si O O Si O O O Si O Si O O O O O O O Si O O O Si O Si O O Si Si O O Si O Si O O Si Si O O O Si O Si O O Si O Si Hf Hf Hf Hf Hf O O O O Hf O O Hf O Hf Hf Hf O O O O Hf O Hf O O O O O O O O O O O O O O O Hf Hf O Hf O Hf O O O Hf O Hf O O O O Hf O Hf O Hf Hf Hf O O O O O O O O O Hf O O O Be Tm O Be O Tm Be O O Tm Be Tm O O O", "tags": "111011110011111000011110100010110000011011011000010000010010110001100001212121212122212122111222111222212211211212212212111122111111212212212211111111111111111111", "positions_angstrom": [[6.307, 8.874, 16.031], [2.514, 7.545, 10.258], [2.241, 4.885, 9.97], [6.349, 4.383, 5.657], [6.783, 9.048, 9.126], [4.758, 9.013, 15.526], [1.491, 5.947, 13.795], [8.807, 6.968, 12.141], [3.03, 7.819, 6.009], [0.044, 4.913, 8.387], [9.971, 0.306, 9.862], [8.039, 1.568, 11.366], [6.436, 2.898, 9.818], [7.981, 9.522, 11.323], [3.868, 0.698, 10.774], [4.617, 9.996, 6.177], [5.6, 1.878, 5.663], [1.66, 4.864, 8.444], [2.139, 3.711, 7.411], [3.973, 7.996, 16.557], [5.826, 8.04, 11.531], [7.804, 3.021, 10.665], [2.477, 8.856, 9.319], [7.954, 4.515, 5.921], [9.033, 6.199, 13.533], [3.749, 8.804, 8.358], [10.024, 2.492, 7.343], [2.183, 3.877, 5.79], [7.687, 4.222, 11.661], [4.959, 3.397, 7.736], [5.849, 6.886, 14.109], [10.281, 0.662, 13.96], [3.728, 3.622, 5.36], [8.817, 10.15, 6.057], [9.662, 0.844, 5.325], [1.021, 2.878, 5.195], [1.15, 9.013, 8.356], [2.135, 6.188, 12.351], [6.324, 6.581, 9.285], [2.187, 6.271, 7.848], [2.37, 4.824, 14.552], [2.831, 6.093, 10.901], [5.723, 0.973, 8.136], [9.674, 8.293, 9.769], [2.732, 10.137, 10.273], [6.803, 7.678, 8.208], [1.872, 5.429, 5.382], [10.202, 9.527, 8.84], [5.679, 7.827, 7.039], [5.382, 10.513, 10.853], [5.149, 3.364, 6.108], [10.038, 2.383, 5.715], [9.385, 9.998, 7.558], [8.171, 4.303, 7.536], [5.798, 0.552, 6.554], [3.97, 1.946, 9.745], [9.48, 3.697, 8.284], [8.848, 3.365, 5.175], [4.444, 5.916, 11.136], [4.233, 8.568, 6.844], [6.449, 9.343, 10.677], [9.11, 3.158, 9.723], [7.244, 10.468, 6.174], [8.555, 5.945, 5.404], [9.135, 7.288, 6.124], [3.483, 1.207, 12.211], [5.278, 2.328, 8.886], [8.223, 7.359, 7.483], [0.26, 7.228, 6.301], [1.817, 6.752, 6.337], [8.934, 8.699, 5.322], [9.045, 0.345, 11.181], [0.934, 1.706, 22.159], [4.952, 5.192, 18.404], [3.528, 3.456, 21.074], [10.373, 8.668, 18.548], [8.776, 6.956, 21.051], [8.469, 5.245, 16.911], [2.412, 5.204, 20.779], [6.225, 6.83, 17.821], [7.657, 5.207, 20.766], [7.544, 3.415, 17.259], [4.899, 3.46, 22.548], [7.341, 10.45, 22.584], [6.193, 1.704, 22.17], [8.988, 10.483, 18.831], [3.529, 6.958, 21.072], [4.135, 3.988, 15.208], [8.774, 10.456, 21.05], [2.085, 3.453, 22.596], [0.921, 1.248, 16.704], [1.069, 6.899, 18.563], [5.997, 4.674, 16.264], [6.194, 5.206, 22.168], [10.143, 3.455, 22.526], [0.938, 5.203, 22.161], [3.61, 3.768, 19.062], [3.338, 1.864, 17.687], [3.794, 10.178, 18.85], [4.938, 1.712, 20.589], [4.939, 8.706, 20.588], [7.342, 6.956, 22.582], [2.084, 6.956, 22.588], [1.463, 7.259, 14.786], [7.658, 8.705, 20.764], [10.186, 1.709, 20.57], [5.048, 3.832, 13.58], [8.98, 3.511, 18.88], [10.186, 8.71, 20.571], [3.978, 10.396, 15.947], [0.059, 2.2, 14.158], [6.195, 8.703, 22.166], [7.098, 6.454, 15.841], [7.342, 3.457, 22.584], [0.937, 8.707, 22.159], [1.309, 8.766, 16.855], [3.527, 10.459, 21.071], [4.898, 10.459, 22.543], [2.978, 2.41, 15.143], [2.083, 10.456, 22.592], [2.367, 10.567, 17.397], [9.088, 6.996, 18.97], [5.192, 1.499, 18.442], [7.833, 5.282, 14.137], [10.144, 6.957, 22.526], [4.898, 6.957, 22.548], [1.037, 3.343, 18.189], [5.165, 8.498, 18.43], [1.103, 10.182, 14.307], [2.18, 6.718, 16.921], [3.547, 5.193, 16.888], [10.077, 5.325, 18.348], [8.775, 3.456, 21.051], [10.263, 1.644, 18.411], [2.41, 1.708, 20.776], [10.186, 5.204, 20.573], [1.031, 10.441, 18.884], [2.413, 8.709, 20.778], [4.936, 5.21, 20.588], [6.261, 10.229, 18.436], [10.142, 10.462, 22.525], [7.657, 1.705, 20.773], [6.313, 1.768, 16.776], [10.397, 8.704, 15.308], [6.162, 3.453, 18.699], [8.984, 7.336, 14.749], [9.212, 8.737, 16.901], [2.538, 3.042, 18.31], [0.994, 3.241, 15.705], [9.187, 10.364, 14.885], [5.397, 8.02, 13.166], [-0.034, 5.421, 13.609], [6.184, 5.196, 12.642], [8.962, 7.988, 11.037], [0.687, 5.356, 16.608], [8.914, 1.955, 16.887], [7.803, 10.495, 16.858], [5.446, 6.857, 10.446], [3.066, 0.571, 14.06], [3.834, 6.938, 18.934], [4.54, 9.089, 13.899], [10.024, 0.215, 12.427]]}, "notes_on_the_results": {"known_limit": "Where our DFT code holds a lanthanide's 4f shell in the core, it uses pslibrary's PAW files with an added f projector. That projector was set by agreement with VASP, so a repeat in VASP isn't wholly independent. "}, "run_times": ["melt and quench of 2 cells with the learned potential PET-MAD, 64 runs (162 atoms): 2,083 to 5,245 s each on 4 vCPUs (AMD EPYC, Intel Xeon).", "r²SCAN relaxation in our DFT code, 128 runs (162 atoms): 116 to 1,040 s each on 16 vCPUs (AMD EPYC, Intel Xeon).", "HSE06 single point in our DFT code, 4 runs (162 atoms): 441 to 1,067 s each on 16 vCPUs (AMD EPYC, Intel Xeon)."]}